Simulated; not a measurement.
{"material": "amorphous SiO₂/largely crystalline HfO₂ with an oxide layer of 75% Te and 25% La", "family": "dipole layers between amorphous silica and largely crystalline hafnia", "design": {"dopant": "Te", "codopant": "La", "share": 25}, "added_cations_1e14_per_cm2": {"La": 1.81, "Te": 5.44}, "method": "Learned potentials made this structure. NEP89 quenched the two films, and PET-MAD relaxed them, and then, with every mass set to 25 u, melted the middle of the stack at 5000 K, held it at 3200 K for 4.5 ps, cooled it to 1400 K in 9 ps and then to 100 K, and relaxed it. r²SCAN at 500 eV (PAW, Γ point, dipole correction) then relaxed it for up to 12 steps, towards 0.12 eV/Å. Atoms tagged 0 stayed where the potentials put them, and those tagged 2 moved as one body. The undoped stacks' and crystalline oxides' values were calculated beforehand in the DFT code, with the same PAW files. A threshold shift is the vacuum step of a blank, which is the same stack with a layer of HfO₂, less this stack's.", "check_against_measurements": "This method missed its check: for six elements, differences between mean shifts were 0.32 V off, where 0.25 was allowed and predicting no change gives 0.44. That supports a large change's direction, and not its size. The other quantities are unchecked. No measured shift was compared for Te.", "limits": "There is no silicon channel, gate metal or fixed charge, and the layer was put at the interface by hand. The potentials have no explicit long-range electrostatics. PET-MAD's energies favour large dipoles more than r²SCAN's do, so it probably exaggerates differences between layers. The slab's free faces can set its gap. The melt's height is fixed by an assumed volume for each oxide, which the added thickness mostly repeats.", "note": "This is one small glass. Its step scatters from glass to glass by 0.6 to 1.2 V, depending on the layer, so only the mean of many is a prediction. A state's shares are as the DFT code divides it among the atoms, and another division would give other shares.", "zero_of_the_shifts": "The blank only adds HfO₂ to HfO₂, which should shift nothing, yet its vacuum step lies 0.26 ± 0.05 V from that of the stack with no layer, for an unknown cause. So the zero of these shifts is unsure by about that much, and those from the blank were mostly more negative than the measured ones.", "threshold_shift_of_all_cells_V": {"mean": -0.716, "standard_error": 0.081, "cells": 128, "mean_from_the_stack_with_no_layer": -0.451}, "r2SCAN": {"vacuum_step_hafnia_less_silica_eV": 0.032, "slab_gap_eV": 3.218, "highest_filled_state_shares": {"Si": 0.0, "O": 0.95, "Hf": 0.05, "Te": 0.0, "La": 0.0}, "lowest_empty_state_shares": {"Si": 0.02, "O": 0.44, "Hf": 0.02, "Te": 0.51, "La": 0.0}, "threshold_shift_V": -1.273, "largest_force_left_eV_per_angstrom": 0.081, "dopants": {"La": {"effective_coordination_number": 5.79, "oxygen_bond_angstrom": 2.443, "share_of_its_oxygens_on_Si": 0.23, "share_of_its_oxygens_on_Hf": 0.92}, "Te": {"effective_coordination_number": 3.15, "oxygen_bond_angstrom": 1.903, "share_of_its_oxygens_on_Si": 0.22, "share_of_its_oxygens_on_Hf": 0.72}}, "Si_O_Si_bridges": 44, "oxygens_on_one_Si": 8, "O_O_bonds": 0}, "structure_from_the_learned_potentials": {"cell_angstrom": [10.5, 10.5, 30.0], "elements": "Si Si O O O O Si Si O Si Si Si O O Si O O O O O Si Si Si O Si Si O O Si Si O Si O O O O O Si Si O O O O O O O O O O O Si O Si O O O Si O O O Si O O O O O O O O Si Si O O O O O Hf Hf Hf O O O Hf O O O O O Hf O Hf O Hf O O O O Hf O O Hf O Hf Hf Hf O O Hf Hf O Hf O O O O O Hf O O O O O Hf Hf Hf O Hf O Hf O O O O O O Hf O O O O O Hf O Hf O Te O O La Te O O Te O O O O Te O Te O La O O Te O O", "tags": "11101110100010000010101010011111000100001110011001001010010111100110010111211111121212222121212112221222111211222212111221212112221111222222112111111111111111111111111", "positions_angstrom": [[1.684, 1.512, 11.359], [8.055, 1.119, 9.206], [1.715, 5.597, 9.504], [2.651, 1.291, 7.236], [0.11, 5.729, 12.463], [8.978, 9.302, 12.083], [3.169, 3.091, 13.544], [8.625, 1.405, 6.127], [6.346, 8.616, 12.256], [2.862, 2.906, 7.167], [1.826, 6.92, 8.52], [10.411, 3.842, 6.077], [3.934, 8.629, 10.979], [6.499, 3.457, 7.4], [7.624, 4.631, 7.444], [4.256, 3.054, 6.246], [7.015, 5.874, 6.621], [8.949, 10.359, 5.704], [7.159, 0.009, 14.95], [7.37, 8.236, 5.579], [9.364, 0.394, 11.88], [3.783, 0.12, 7.274], [2.356, 4.156, 9.892], [3.461, 9.398, 6.243], [7.97, 1.366, 14.459], [7.291, 8.768, 8.785], [8.755, 1.414, 7.77], [0.401, 6.098, 15.271], [9.005, 5.332, 12.565], [7.481, 4.015, 10.294], [8.411, 1.199, 12.907], [4.787, 8.084, 12.267], [2.096, 7.242, 5.374], [6.136, 8.044, 7.895], [7.091, 1.838, 5.641], [8.216, 6.752, 12.399], [9.135, 4.276, 6.99], [0.604, 6.722, 5.861], [6.324, 7.329, 6.431], [3.176, 3.6, 8.626], [7.92, 3.856, 16.601], [3.282, 2.274, 14.913], [7.369, 2.451, 9.853], [7.843, 4.937, 9.008], [9.776, 2.42, 5.495], [7.648, 7.989, 10.142], [1.779, 8.278, 9.446], [1.421, 3.504, 6.66], [3.222, 7.095, 7.697], [8.677, 4.32, 11.342], [3.409, 7.758, 6.218], [8.639, 8.682, 7.826], [7.827, 8.185, 11.74], [4.869, 7.239, 5.71], [2.851, 1.956, 12.414], [10.0, 7.893, 5.596], [8.78, 8.806, 6.177], [2.203, 0.188, 10.588], [7.026, 10.352, 9.033], [6.082, 4.422, 11.027], [4.765, 4.871, 11.829], [4.832, 6.438, 12.211], [3.319, 8.67, 16.295], [5.224, 0.85, 7.05], [3.758, 9.966, 8.735], [1.45, 2.886, 10.455], [3.416, 4.554, 11.032], [0.204, 5.249, 5.24], [0.657, 6.54, 7.478], [2.908, 9.369, 9.958], [5.748, 2.313, 6.528], [9.157, 0.692, 10.305], [0.526, 1.487, 18.044], [3.48, 0.748, 16.902], [8.002, 2.468, 24.754], [6.782, 2.543, 14.467], [7.55, 0.981, 19.97], [2.613, 3.157, 19.739], [1.858, 1.925, 16.494], [5.366, 0.898, 18.987], [9.619, 9.547, 16.821], [2.752, 5.972, 24.748], [0.11, 7.499, 20.425], [10.444, 2.47, 24.697], [9.371, 0.384, 20.19], [8.004, 5.966, 24.749], [2.746, 9.471, 24.752], [10.398, 7.723, 22.74], [9.149, 7.72, 24.327], [2.74, 5.924, 16.562], [6.562, 9.467, 23.227], [5.251, 4.231, 16.158], [9.15, 0.717, 24.329], [1.037, 2.459, 20.951], [7.675, 4.214, 22.937], [0.545, 3.537, 16.559], [8.934, 8.173, 19.328], [3.896, 0.719, 24.327], [5.148, 0.718, 22.742], [7.677, 0.715, 22.941], [7.614, 9.757, 16.812], [5.148, 7.717, 22.74], [3.896, 7.72, 24.324], [3.898, 4.22, 24.328], [0.796, 0.449, 19.884], [1.308, 0.176, 15.572], [6.068, 5.939, 21.084], [1.312, 5.972, 23.221], [3.922, 9.811, 18.216], [8.942, 3.044, 19.381], [6.562, 5.966, 23.226], [7.676, 7.719, 22.939], [5.148, 4.218, 22.744], [10.399, 0.719, 22.741], [1.1, 9.256, 20.981], [10.445, 5.972, 24.694], [10.134, 4.133, 20.546], [4.316, 7.573, 18.392], [5.938, 3.653, 18.712], [2.426, 7.723, 22.933], [2.427, 0.722, 22.935], [3.91, 9.341, 20.227], [6.561, 2.465, 23.227], [9.315, 2.531, 17.379], [1.31, 9.472, 23.222], [2.8, 1.039, 19.589], [4.572, 0.653, 20.792], [10.44, 9.472, 24.696], [1.313, 2.471, 23.224], [2.751, 2.471, 24.753], [3.722, 4.862, 19.936], [6.492, 10.085, 20.951], [7.415, 7.765, 17.105], [6.649, 2.428, 21.109], [5.187, 9.467, 24.694], [9.149, 4.216, 24.324], [5.193, 2.467, 24.701], [5.195, 5.971, 24.7], [7.997, 9.468, 24.76], [2.427, 4.221, 22.937], [9.382, 5.889, 17.551], [5.478, 4.117, 20.63], [10.399, 4.217, 22.738], [0.828, 5.534, 17.386], [8.699, 4.569, 13.94], [0.908, 9.089, 16.568], [9.238, 5.872, 20.393], [4.136, 8.614, 13.618], [3.796, 7.082, 20.717], [1.457, 5.938, 13.788], [4.515, 3.965, 13.184], [0.986, 4.32, 19.068], [5.156, 2.68, 17.335], [1.313, 6.032, 21.177], [3.27, 3.106, 17.745], [1.661, 9.643, 18.243], [5.586, 9.693, 16.958], [4.256, 7.013, 16.594], [9.119, 1.649, 15.524], [8.022, 6.683, 18.609], [7.881, 0.966, 17.903], [4.544, 10.433, 14.95], [1.862, 4.076, 13.721], [4.032, 2.628, 21.058], [7.003, 4.391, 15.076], [1.046, 7.05, 18.7], [0.368, 0.969, 12.152]]}, "structure_after_r2SCAN": {"cell_angstrom": [10.5, 10.5, 30.0], "elements": "Si Si O O O O Si Si O Si Si Si O O Si O O O O O Si Si Si O Si Si O O Si Si O Si O O O O O Si Si O O O O O O O O O O O Si O Si O O O Si O O O Si O O O O O O O O Si Si O O O O O Hf Hf Hf O O O Hf O O O O O Hf O Hf O Hf O O O O Hf O O Hf O Hf Hf Hf O O Hf Hf O Hf O O O O O Hf O O O O O Hf Hf Hf O Hf O Hf O O O O O O Hf O O O O O Hf O Hf O Te O O La Te O O Te O O O O Te O Te O La O O Te O O", "tags": "11101110100010000010101010011111000100001110011001001010010111100110010111211111121212222121212112221222111211222212111221212112221111222222112111111111111111111111111", "positions_angstrom": [[1.704, 1.516, 11.375], [8.064, 1.116, 9.216], [1.729, 5.597, 9.499], [2.651, 1.291, 7.236], [0.136, 5.802, 12.49], [8.974, 9.316, 12.095], [3.172, 3.113, 13.561], [8.625, 1.405, 6.127], [6.342, 8.638, 12.252], [2.862, 2.906, 7.167], [1.826, 6.92, 8.52], [10.411, 3.842, 6.077], [3.95, 8.61, 10.949], [6.499, 3.457, 7.4], [7.624, 4.631, 7.444], [4.256, 3.054, 6.246], [7.015, 5.874, 6.621], [8.949, 10.359, 5.704], [7.147, 0.08, 14.905], [7.37, 8.236, 5.579], [9.37, 0.405, 11.879], [3.783, 0.12, 7.274], [2.375, 4.162, 9.905], [3.461, 9.398, 6.243], [7.984, 1.424, 14.438], [7.291, 8.768, 8.785], [8.755, 1.414, 7.77], [0.424, 6.058, 15.288], [9.044, 5.366, 12.57], [7.519, 4.025, 10.316], [8.421, 1.241, 12.877], [4.79, 8.083, 12.258], [2.096, 7.242, 5.374], [6.136, 8.044, 7.895], [7.091, 1.838, 5.641], [8.217, 6.767, 12.394], [9.135, 4.276, 6.99], [0.604, 6.722, 5.861], [6.324, 7.329, 6.431], [3.176, 3.6, 8.626], [7.99, 3.865, 16.61], [3.306, 2.297, 14.924], [7.404, 2.461, 9.854], [7.843, 4.937, 9.008], [9.776, 2.42, 5.495], [7.651, 8.004, 10.143], [1.776, 8.287, 9.43], [1.421, 3.504, 6.66], [3.222, 7.095, 7.697], [8.731, 4.358, 11.33], [3.409, 7.758, 6.218], [8.639, 8.682, 7.826], [7.825, 8.198, 11.748], [4.869, 7.239, 5.71], [2.861, 1.969, 12.431], [10.0, 7.893, 5.596], [8.78, 8.806, 6.177], [2.229, 0.19, 10.605], [7.026, 10.352, 9.033], [6.124, 4.412, 11.058], [4.795, 4.874, 11.838], [4.865, 6.443, 12.192], [3.336, 8.658, 16.27], [5.224, 0.85, 7.05], [3.758, 9.966, 8.735], [1.472, 2.891, 10.466], [3.469, 4.564, 10.998], [0.204, 5.249, 5.24], [0.657, 6.54, 7.478], [2.912, 9.367, 9.963], [5.748, 2.313, 6.528], [9.174, 0.673, 10.292], [0.581, 1.454, 18.046], [3.554, 0.736, 16.9], [8.165, 2.396, 24.764], [6.841, 2.634, 14.434], [7.659, 0.921, 19.978], [2.747, 3.129, 19.765], [1.918, 1.908, 16.54], [5.46, 0.789, 18.97], [9.646, 9.553, 16.685], [2.915, 5.9, 24.758], [0.274, 7.445, 20.458], [10.607, 2.399, 24.707], [9.486, 0.37, 20.194], [8.167, 5.894, 24.759], [2.908, 9.4, 24.762], [10.56, 7.651, 22.75], [9.311, 7.648, 24.337], [2.802, 5.927, 16.481], [6.724, 9.396, 23.237], [5.328, 4.236, 16.175], [9.312, 0.645, 24.339], [1.172, 2.421, 20.961], [7.838, 4.142, 22.948], [0.604, 3.514, 16.574], [9.142, 8.153, 19.36], [4.059, 0.647, 24.337], [5.311, 0.646, 22.752], [7.84, 0.643, 22.951], [7.65, 9.802, 16.759], [5.311, 7.645, 22.75], [4.059, 7.648, 24.334], [4.061, 4.148, 24.339], [0.906, 0.415, 19.909], [1.394, 0.168, 15.568], [6.236, 5.861, 21.093], [1.475, 5.9, 23.231], [3.998, 9.801, 18.214], [9.06, 3.05, 19.373], [6.725, 5.894, 23.236], [7.839, 7.647, 22.949], [5.311, 4.146, 22.754], [10.562, 0.647, 22.751], [1.234, 9.218, 20.988], [10.608, 5.9, 24.704], [10.272, 4.096, 20.564], [4.379, 7.551, 18.348], [6.044, 3.574, 18.71], [2.589, 7.651, 22.943], [2.59, 0.65, 22.946], [4.002, 9.298, 20.225], [6.724, 2.393, 23.237], [9.389, 2.528, 17.387], [1.472, 9.4, 23.232], [2.907, 1.004, 19.579], [4.696, 0.585, 20.809], [10.603, 9.4, 24.707], [1.476, 2.399, 23.234], [2.914, 2.4, 24.763], [3.879, 4.812, 19.962], [6.622, 10.02, 20.944], [7.504, 7.833, 17.217], [6.794, 2.362, 21.118], [5.35, 9.396, 24.705], [9.312, 4.144, 24.335], [5.356, 2.396, 24.711], [5.357, 5.9, 24.71], [8.16, 9.396, 24.77], [2.59, 4.149, 22.948], [9.484, 5.916, 17.556], [5.626, 4.055, 20.643], [10.562, 4.145, 22.749], [0.929, 5.519, 17.412], [8.744, 4.59, 13.932], [0.945, 9.089, 16.543], [9.397, 5.839, 20.43], [4.102, 8.6, 13.588], [3.956, 7.034, 20.724], [1.482, 5.962, 13.82], [4.516, 3.984, 13.188], [1.114, 4.273, 19.069], [5.244, 2.675, 17.31], [1.474, 5.958, 21.182], [3.372, 3.084, 17.756], [1.696, 9.624, 18.222], [5.616, 9.643, 16.857], [4.3, 7.04, 16.552], [9.142, 1.665, 15.502], [8.163, 6.717, 18.645], [7.952, 0.934, 17.905], [4.527, 10.428, 14.926], [1.87, 4.101, 13.685], [4.176, 2.559, 21.057], [7.083, 4.441, 15.108], [1.209, 6.997, 18.718], [0.381, 0.96, 12.143]]}, "run_times": ["melt and quench of 2 cells with the learned potential PET-MAD, 64 runs (167 atoms): 2,096 to 5,328 s each on 4 vCPUs (AMD EPYC, Intel Xeon).", "r²SCAN relaxation, 128 runs (167 atoms): 142 to 1,165 s each on 16 vCPUs (AMD EPYC, Intel Xeon).", "HSE06 single point, 4 runs (167 atoms): 651 to 1,505 s each on 16 vCPUs (AMD EPYC, Intel Xeon)."]}